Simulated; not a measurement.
{"step": "CHC* → C2* + H*", "covered_by": "O*, 12 in the cell, or 8.9 a nm²", "face": "Ru(10-15)", "about": "Part of a network of reactions for the thermal atomic layer deposition of Ru on itself. The slab was cut from the crystal at rev-vdW-DF2's lattice (a = 2.711, c = 4.276 Å), and is 7.2 Å thick, with its lowest 50% of atoms held. It has narrow (0001) terraces, between steps of both close-packed sorts. In rev-vdW-DF2's tests of this slab with Cl, CO and an adatom, a finer k-mesh than the energies' moved an energy of adsorption by up to 0.01 eV (0.6%), a wider cell (where the site was the same) by 0.01 eV (0.6%), and more held layers by 0.13 eV (7.0%), where the percentages are of those energies' mean size.", "method": "Plane-wave PAW DFT in our DFT code. rev-vdW-DF2 made the structures and vibrations, from starts that learned potentials proposed, and r²SCAN+rVV10, optB88-vdW and RPBE are single points on those structures. optB88-vdW is close kin to rev-vdW-DF2, so their agreement shows little. RPBE has no dispersion, so it binds large fragments too weakly, to the slab and to each other. A star marks what is adsorbed. Energies are electronic, with no zero-point energy unless they say so. PET-MAD ran with D3 dispersion. The slab is Ru80, with its lowest 40 atoms held, in a cell of 1.35 nm² by 22.5 Å, with a dipole correction. Its k-mesh is 2×2 shifted for structures and 3×3 for energies, which are extrapolated from a Gaussian smearing of 0.2 eV. Each energy had a search for lower electronic states. rev-vdW-DF2's also tested for a magnet, and the other methods have spin only where it found one. In a bond or a structure the slab's atoms are marked (s) and the layer's (l), and z is from the slab's highest atom under the layer alone. Atoms count as bonded within 1.22 times the sum of their covalent radii plus 0.1 Å, and hollows of different stacking aren't told apart. Wavenumbers are with the slab held still, so by the reduced mass the stretch of a bond to one of its atoms is too low, by up to about half where that atom is much the lighter. The layer is held still too, so the stretch of a heavy atom's bond to one of its light atoms can be several times too low. The layer's copies are spectators, and whatever the equation names is added to them. Every structure has that same count, which stay whole on the slab but are arranged anew, and its energy is taken against the layer alone, as its own search arranged it, which needn't be the lowest way. What is added can squeeze the spectators into the rest of a small cell, which can cost more than on a wide face at this coverage. Only a metal atom that is added, bare or in a complex, may bond to spectators, and not if one of its ligands is their like. Any other bond to one counts as another species, and so as another step. Whether such a layer would form, or last at a process's temperature, isn't tested here. Each reactant and product is at its lowest found, in a cell of its own with the whole layer.", "the_layer_alone_in_rev-vdW-DF2": {"copies_by_their_bonds": {"O to 3 Ru": 8, "O to 2 Ru": 4}}, "search": "The learned potential PET-MAD began 18 scans and 40 guesses with the bonds half made, tried tops in 64 further arrangements of the spectators, and refined the lowest. DFT tried 2 of its lowest paths, and a lower one may exist. Moves between sites, of the spectators too, are taken to be faster than the step.", "known_errors": ["Against 15 barriers of small molecules on Ru, Rh, Ir and NiAl, derived from measurements (three are those of functionals that match molecular beams, one of them RPBE), the mean absolute error was 0.41 eV (46% of the mean size) in rev-vdW-DF2, 0.50 (55%) in r²SCAN+rVV10, 0.35 (39%) in optB88-vdW and 0.16 (18%) in RPBE. On average rev-vdW-DF2 put the 7 from the gas 0.56 eV (77%) too low, the 5 splittings on the surface 0.29 eV (31%) too low and the 3 recombinations 0.28 eV (22%) too high. In rev-vdW-DF2, 29 differences between them of over 0.2 eV (0.87 on average) were 58% off, and 86% had the right sign. So rev-vdW-DF2 missed our pass mark (0.2 eV and 25%, with differences under 50% off and 85% right in sign). RPBE met it. Trends between faces are barely tested. No measured case had a halogen, a precursor or a large ligand, or was on Mo or a silicide.", "That check is of clean faces. Among spectators only two values were checked, water's binding among O on Ru and CO's barrier to burning among O on Rh (with 0.44 of a layer, against the measured 0.5), and the mean absolute error was 0.18 eV (20% of the mean size) in rev-vdW-DF2, 0.33 (37%) in r²SCAN+rVV10, 0.18 (21%) in optB88-vdW and 0.27 (30%) in RPBE. These are too few for a pass.", "A lower arrangement may exist. A fragment that is no step's reactant has seldom had such a start.", "Of 161 random states and tops on covered faces, a search twice as long from another seed found one lower by over 0.1 eV for 29 (18%), by 1.12 eV at most, and only a higher one for 25. It found one for 1 of the 2 that had none.", "In 14 random cases with no spin in the narrower cells, VASP's r²SCAN+rVV10 gave the saddles' heights over their two ends within 0.008 eV of this program's on average (1.0% of their mean size), and 0.04 eV at worst."], "outcome": "The top is a saddle that was converged on DFT's forces, with a negative curvature along its mode. DFT relaxations from its two sides gave the structures before and after it. Those could stop at 0.05 eV/Å, so either may be a shelf and no true minimum.", "top_above_the_reactants_eV": {"covered": {"rev-vdW-DF2": 0.88, "r²SCAN+rVV10": 0.85, "optB88-vdW": 0.95, "RPBE": 0.93, "range": "0.10 eV, 11% of their mean size (0.10 eV without RPBE)"}, "clean": {"rev-vdW-DF2": 0.74, "r²SCAN+rVV10": 0.7, "optB88-vdW": 0.81, "RPBE": 0.81}}, "top_above_the_products_eV": {"covered": {"rev-vdW-DF2": 0.18, "r²SCAN+rVV10": 0.21, "optB88-vdW": 0.16, "RPBE": 0.24, "range": "0.08 eV, 41% of their mean size (0.05 eV without RPBE)"}, "clean": {"rev-vdW-DF2": 0.75, "r²SCAN+rVV10": 0.81, "optB88-vdW": 0.78, "RPBE": 0.76}}, "reaction_energy_eV": {"covered": {"rev-vdW-DF2": 0.7, "r²SCAN+rVV10": 0.64, "optB88-vdW": 0.79, "RPBE": 0.69, "range": "0.15 eV, 21% of their mean size (0.15 eV without RPBE)", "signs": "agree"}, "clean": {"rev-vdW-DF2": -0.01, "r²SCAN+rVV10": -0.11, "optB88-vdW": 0.04, "RPBE": 0.05}}, "rise_of_the_top_from_the_clean_face_eV": {"rev-vdW-DF2": 1.22, "r²SCAN+rVV10": 1.52, "optB88-vdW": 1.13, "RPBE": 1.11, "range": "0.41 eV, 33% of their mean size (0.39 eV without RPBE)", "signs": "agree"}, "rates": {"about": "By transition-state theory, at kT/h over the highest in free energy of the top and the two sides, with no tunnelling, diffusion or count of equivalent paths. Where two fragments meet, a constant is per site, and is to be multiplied by both coverages. The adsorbate's atoms vibrate harmonically on a rigid slab, with imaginary modes and those under 50 cm⁻¹ raised to that, which understates the entropy of what is loosely bound. They leave out the layer's own vibrations and the entropy of its arrangements.", "°C": [200, 300, 400], "forward": {"rev-vdW-DF2_zero_point_change_to_the_top_eV": -0.13, "rev-vdW-DF2_prefactor_over_the_top_at_300_°C_per_s": "9.9e+12", "log10_rate_constant_per_s": {"rev-vdW-DF2": [4.9, 6.4, 7.4], "r²SCAN+rVV10": [5.3, 6.7, 7.7], "optB88-vdW": [4.2, 5.8, 6.9], "RPBE": [4.4, 6.0, 7.1], "range": [1.1, 0.9, 0.8], "range_without_RPBE": [1.1, 0.9, 0.8]}}, "backward": {"rev-vdW-DF2_zero_point_change_to_the_top_eV": -0.02, "rev-vdW-DF2_prefactor_over_the_top_at_300_°C_per_s": "1.2e+13", "log10_rate_constant_per_s": {"rev-vdW-DF2": [11.4, 11.7, 12.0], "r²SCAN+rVV10": [11.1, 11.5, 11.7], "optB88-vdW": [11.6, 11.9, 12.1], "RPBE": [10.8, 11.2, 11.5], "range": [0.8, 0.7, 0.6], "range_without_RPBE": [0.5, 0.4, 0.4]}}}, "in_rev-vdW-DF2": {"apart": {"CHC*": "C to 4 Ru; C to 2 Ru", "C2*": "C to 3 Ru; C to 4 Ru", "H*": "H to 3 Ru"}, "along_the_path": {"before": {"eV_against_the_top_on_the_structures_mesh": -0.89, "parting_C2–H3_Å": 1.1, "bonded": "C to 4 Ru; C to 2 Ru"}, "top": {"eV_against_the_top_on_the_structures_mesh": 0.0, "parting_C2–H3_Å": 1.57, "bonded": "C to 4 Ru; C to 3 Ru; H to 1 Ru"}, "after": {"eV_against_the_top_on_the_structures_mesh": -0.12, "parting_C2–H3_Å": 2.15, "bonded": "C to 4 Ru; C to 3 Ru; H to 1 Ru"}}, "at_the_top": {"bonds_to_the_slab_Å": {"C1–Ru(s)": [1.98, 2.0, 2.48, 2.5], "C2–Ru(s)": [1.91, 2.12, 2.12], "H3–Ru(s)": [1.67]}, "own_bonds_Å": {"C1–C2": 1.36}, "bader_charge_e": -0.79, "bader_charges_e": {"C1": -0.36, "C2": -0.46, "H3": 0.02}, "work_function_eV": {"the_layer_alone": 6.38, "with_it": 6.35}, "wavenumbers_cm-1": "725i 310 327 396 432 447 658 1411 1825", "to_the_nearest_spectators_Å": ["H3–O(l) 2.91", "C1–O(l) 2.95", "H3–O(l) 3.09"], "structure_Å": "C1 0.00 0.00 0.26; C2 -1.30 -0.13 -0.10; H3 -2.57 -0.28 0.81; Ru(s) -0.68 -1.44 -1.64; Ru(s) -0.97 1.29 -1.65; Ru(s) 1.62 -1.10 -0.08; Ru(s) 1.20 1.54 -0.16; Ru(s) -3.07 -0.31 -0.78; O(l) -5.43 -0.66 1.27; O(l) 1.04 -2.64 1.04; O(l) -3.75 -3.12 1.08"}}, "run_times": ["a search for a fragment's layers with the learned potential PET-MAD (112 atoms): 3,385 s on 16 vCPUs (AMD EPYC).", "anneals by molecular dynamics, and relaxations with a learned potential, and not DFT (92 atoms): 122 s on one shared H100.", "relaxations with a learned potential, and not DFT (92 atoms): 2 s on one shared H100.", "rev-vdW-DF2 relaxation of a slab in our DFT code, 5 runs (92 atoms): 61 to 129 s each on 16 vCPUs (AMD EPYC, Intel Xeon).", "rev-vdW-DF2 single point on a slab in our DFT code, with a search for lower electronic states, 3 runs (92 to 95 atoms): 49 to 1,364 s each on 16 vCPUs (AMD EPYC, Intel Xeon).", "a search for a fragment's poses with the learned potential PET-MAD (83 atoms): 253 s on 16 vCPUs (Intel Xeon).", "a search for a step's saddles with the learned potential PET-MAD, 2 runs (83 to 95 atoms): 419 to 849 s each on 16 vCPUs (Intel Xeon).", "a search for a fragment's poses among spectators with the learned potential PET-MAD (95 atoms): 305 s on 16 vCPUs (AMD EPYC).", "rev-vdW-DF2 search for a saddle and its ends in our DFT code, with the learned potential PET-MAD choosing the steps (95 atoms): 1,455 s on 16 vCPUs (Intel Xeon).", "r²SCAN+rVV10 single point on a slab in our DFT code, with a search for lower electronic states, 2 runs (92 to 95 atoms): 301 to 441 s each on 16 vCPUs (AMD EPYC, Intel Xeon).", "optB88-vdW single point on a slab in our DFT code, with a search for lower electronic states, 2 runs (92 to 95 atoms): 92 to 114 s each on 16 vCPUs (AMD EPYC, Intel Xeon).", "RPBE single point on a slab in our DFT code, with a search for lower electronic states, 2 runs (92 to 95 atoms): 50 to 83 s each on 16 vCPUs (AMD EPYC).", "rev-vdW-DF2 force constants of an adsorbate by finite differences in our DFT code (95 atoms): 553 s on 16 vCPUs (Intel Xeon)."]}